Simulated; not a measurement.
{"subject": "a clean grain boundary", "material": "Au (fcc)", "boundary": "Σ51 (117)[1-10] symmetric tilt boundary", "method": "Plane-wave PAW DFT in our DFT code, at 0 K, without vibrations or spin–orbit coupling. The cell is a periodic bicrystal of 44 atoms, with two equivalent boundaries about 13 Å apart. r²SCAN relaxed its atoms (to 0.01 eV/Å, from a shaken start in place of the program's test for saddles) and its third vector, with the other two held at r²SCAN's bulk lattice. The boundary's energy is the bicrystal's excess over the perfect crystal, on the same k-points in the plane. The work of separation is the energy to part one boundary into two faces in the same repeat, so it has no plastic work and no larger reconstruction. The faces are as the cut leaves them, and may keep part of the boundary. r²SCAN relaxed the faces on a coarser mesh, and their energy is on the bicrystal's. The values in PBEsol and RPBE are single points on r²SCAN's structures, scaled evenly to each method's own bulk volume. The bicrystal's mesh has 126 k-points, a Gaussian smearing of 0.15 eV is extrapolated to none, and the smooth cutoff's middle is 450 eV in r²SCAN, 450 eV in PBEsol and 450 eV in RPBE. The search for lower electronic states was on for these energies.", "search": "Potentials only proposed the structures. 932 trials, many with annealing, varied the grains' slide and the boundary's number of atoms, in repeats of up to 2 coincidence cells. Most ran on the learned potential NEP89, and the learned potential PET-MAD ranked the best. The first two searches, which were independent, ended on the same energy. r²SCAN relaxed 3 candidates, and this is the lowest that ended soundly, or the simplest within 0.003 J/m² plus 0.7% of it. The cut is the weakest that the potential found among 28 flat and wavy ones.", "lab_check": "This sort missed its lab check, of clean boundaries in metals. The median of three of our higher-energy boundaries stood for a polycrystal. The energies were measured hot, and ours are at 0 K. Works of separation are unchecked.", "our_tests": "These are of samples from all our crystals. Of 62 boundaries searched again, about three times as long and from other seeds, 4 fell by 3 to 5% in energy and no other by over 1%. In 30, grains 1.7 times as thick changed the energy by 1.3% on average (at most 6.5%), and the excess volume by 0.03 Å (10% of its mean). Relaxing 13 again, with no symmetry and the program's own tolerances and test for saddles, left 12 within 0.5%, while one grain of the other transformed. On six, VASP's r²SCAN was within 3% of our DFT code's in the work of separation, and in the energy within 4%, or 0.003 J/m² for a twin of 0.02.", "geometry": {"relation": "The upper grain is the lower one turned by 180° about the boundary's normal.", "disorientation_deg": 22.8, "lower_grain's_directions": {"x": "[1-10]", "y": "[77-2]"}, "r²SCAN_lattice_constants_A": [4.124, 4.124, 4.124], "in_series": ["symmetric tilt about [1-10], at 22.8° (the tilt angle, which is 0° on (001))"]}, "boundary_energy_J_m2": {"r²SCAN": 0.342, "PBEsol": 0.459, "RPBE": 0.287}, "work_of_separation_J_m2": {"r²SCAN": 1.72, "PBEsol": 1.96, "RPBE": 0.98}, "agreement": "The methods agree on the sign of the boundary's energy, and span 50% of r²SCAN's value. The methods agree on the sign of the work of separation, and span 57% of r²SCAN's value.", "r²SCAN_plain_faces": {"about": "r²SCAN relaxed the perfect crystal's slab, 14 Å thick or more and in its smallest repeat, at the flat cut on this plane that the potential found weakest. Where the grains' planes differ, it's the mean of their two slabs. The work to those faces is the work of that cleaving less the boundary's energy.", "work_of_cleaving_the_perfect_crystal_J_m2": 2.13, "work_of_separation_to_those_faces_J_m2": 1.79}, "r²SCAN_form": {"about": "A bond joins atoms within 3.52 Å. An atom is disturbed if its nearest shells, of twelve or more atoms, lie, as a root mean square, over a tenth of the shortest bond from their places in either grain. A hole's radius is the distance from its middle to the nearest nucleus. Counts are for one boundary.", "excess_volume_A3_per_A2": 0.3, "repeat_in_coincidence_cells": 1, "repeat's_area_A2": 30.4, "the_boundary's_plane_is": "no mirror or glide plane", "disturbed_atoms_per_nm2": 36.2, "net_bonds_missing_per_nm2": 16.5, "bonds_cut_in_separation_per_nm2": 46.1, "shortest_distances_A": {"bicrystal": {"Au–Au": 2.76}, "bulk": {"Au–Au": 2.92}}, "roomiest_hole's_radius_A": {"bicrystal": 2.23, "bulk": 2.06}}, "r²SCAN_sites": {"about": "The 12 most disturbed of the boundary's unlike sites, and then the bulk's.", "columns": ["element", "height_over_the_boundary_A", "in_each_repeat", "bonds", "shortest_bond_A", "mean_bond_A", "voronoi_volume_A3", "bader_charge_e"], "rows": [["Au", -0.46, 1, 10, 2.77, 2.91, 19.3, 0.0], ["Au", 0.24, 1, 10, 2.76, 2.88, 18.5, -0.02], ["Au", 2.03, 1, 10, 2.89, 2.98, 20.6, 0.0], ["Au", -0.31, 1, 12, 2.79, 2.92, 17.5, 0.0], ["Au", 1.34, 1, 12, 2.84, 2.91, 17.4, -0.01], ["Au", -1.51, 1, 11, 2.76, 2.88, 17.6, 0.0], ["Au", -2.63, 1, 11, 2.79, 2.89, 17.8, -0.01], ["Au", 1.89, 1, 11, 2.77, 2.89, 17.8, 0.0], ["Au", -3.29, 1, 11, 2.8, 2.87, 17.6, -0.01], ["Au", 3.01, 1, 11, 2.79, 2.88, 17.7, -0.01], ["Au", -1.73, 1, 13, 2.92, 3.03, 19.0, 0.01], ["Au", -3.58, 1, 12, 2.83, 2.95, 18.1, 0.01], ["Au", "bulk", null, 12, 2.92, 2.92, 17.5, 0.0]]}, "r²SCAN_other_forms": [{"repeat_in_coincidence_cells": 1, "boundary_energy_J_m2": 0.355, "excess_volume_A3_per_A2": 0.28}, {"repeat_in_coincidence_cells": 1, "boundary_energy_J_m2": 0.366, "excess_volume_A3_per_A2": 0.25}], "r²SCAN_structure": {"about": "The relaxed bicrystal, in Cartesian Å. One boundary lies at z = 13.00, and the other at about 0.", "cell": [[2.916, 0.0, 0.0], [1.458, 10.414, 0.0], [0.0, 0.0, 26.009]], "atoms": ["Au 1.46 4.94 0.24", "Au 2.92 7.16 1.34", "Au 2.92 10.11 1.89", "Au 1.46 2.62 2.03", "Au 1.46 5.35 3.01", "Au 1.46 8.27 3.60", "Au 2.92 0.84 4.03", "Au 2.92 3.58 4.63", "Au 2.92 6.42 5.30", "Au 2.92 9.38 5.80", "Au 1.46 1.84 6.38", "Au 1.46 4.63 7.05", "Au 1.46 7.47 7.54", "Au 2.92 0.02 8.05", "Au 2.92 2.87 8.80", "Au 2.92 5.63 9.42", "Au 2.92 8.62 9.72", "Au 1.46 0.95 10.37", "Au 1.46 3.77 11.28", "Au 1.46 7.03 11.50", "Au 2.92 9.25 12.54", "Au 2.92 1.46 12.70", "Au 2.92 5.47 13.25", "Au 1.46 3.26 14.34", "Au 1.46 0.30 14.89", "Au 2.92 7.79 15.03", "Au 2.92 5.07 16.01", "Au 2.92 2.14 16.61", "Au 1.46 9.57 17.03", "Au 1.46 6.84 17.63", "Au 1.46 3.99 18.30", "Au 1.46 1.04 18.81", "Au 2.92 8.58 19.38", "Au 2.92 5.78 20.06", "Au 2.92 2.94 20.54", "Au 1.46 10.39 21.06", "Au 1.46 7.55 21.81", "Au 1.46 4.78 22.43", "Au 1.46 1.79 22.72", "Au 2.92 9.47 23.38", "Au 2.92 6.64 24.28", "Au 2.92 3.39 24.50", "Au 1.46 1.16 25.55", "Au 1.46 8.96 25.70"]}, "run_times": ["search for the boundary's low forms, on the learned potential NEP89 (in LAMMPS) and the learned potential PET-MAD, 2 runs: 388 to 407 s each on 16 vCPUs (Intel Xeon).", "r²SCAN relaxation of the bulk, in our DFT code (1 atoms): 11 s on 16 vCPUs (AMD EPYC).", "r²SCAN relaxation of one form of the boundary, with single points of it and of the perfect crystal, in our DFT code, 3 runs (42 to 44 atoms): 182 to 250 s each on 16 vCPUs (AMD EPYC 9755, Intel Xeon 6975P-C).", "r²SCAN single points of the bicrystal and the perfect crystal, in our DFT code, 3 runs (42 to 44 atoms): 667 to 1,547 s each on 16 vCPUs (Intel Xeon).", "search for the weakest cut, on the learned potential PET-MAD (44 atoms): 54 s on 16 vCPUs (AMD EPYC).", "r²SCAN relaxation and single point of the cleaved cell, in our DFT code, 2 runs (25 to 44 atoms): 192 to 992 s each on 16 vCPUs (AMD EPYC).", "PBEsol relaxation of the bulk, in our DFT code (1 atoms): 11 s on 16 vCPUs (AMD EPYC).", "PBEsol single points of the bicrystal and the perfect crystal, in our DFT code (44 atoms): 265 s on 16 vCPUs (Intel Xeon).", "PBEsol single point of the cleaved cell, in our DFT code (44 atoms): 251 s on 16 vCPUs (AMD EPYC).", "RPBE relaxation of the bulk, in our DFT code (1 atoms): 11 s on 16 vCPUs (AMD EPYC).", "RPBE single points of the bicrystal and the perfect crystal, in our DFT code (44 atoms): 207 s on 16 vCPUs (AMD EPYC).", "RPBE single point of the cleaved cell, in our DFT code (44 atoms): 430 s on 16 vCPUs (Intel Xeon).", "search for the perfect crystal's weakest flat cut, on the learned potential PET-MAD (25 atoms): 22 s on 8 vCPUs (Intel Xeon)."]}